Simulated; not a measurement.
{"formula": "Sc8P3Se4S", "space_group": "R-3m", "property": "optical response and colour of a metal", "method": {"name": "r²SCAN", "program": "dft", "known_error": "In our tests on 21 metals, its reflectance near 633 nm missed the measured one by 4 percentage points in the median, but by 19 to 28 in copper, TiN and AuAl₂, and in an earlier test by 38 in VN."}, "notes": ["The spectrum is that of independent particles, without local fields or spin–orbit coupling. The free electrons' damping isn't calculated, but taken as 0.1 eV. The transitions between bands are smeared by 0.1 eV, and their lifetimes, which would smooth peaks and dips, are left out.", "A reflectance is a flat surface's at normal incidence, and the colour is that of its mirror reflection in daylight. They and ε are means over polarisations. The film is free-standing and has that mean ε, and the sunlight is AM1.5G. The sphere is far smaller than the wavelength, and a value for a range is a mean over photon energy. The dip is the lowest clear local minimum from 390 to 750 nm, and its place is only rough.", "The lowest plasmon is taken as the first energy at which ε₁ rises through zero with an ε₂ under 2, or under 5 if that zero is sharp. The strongest peak of energy loss can lie far higher. Over 8 eV ε₁ often grazes zero, so the plasmon can be many eV wide, and another zero could have counted. Its energy hasn't been tested against measurement."], "structure": {"cell": {"a": 7.562, "c": 18.878}, "sites": [["Sc", "6c", 0, 0, 0.2417], ["Sc", "18h", 0.1641, 0.8359, 0.0917], ["P", "9d", 0.5, 0, 0.5], ["Se", "3a", 0, 0, 0], ["Se", "9e", 0.5, 0, 0], ["S", "3b", 0, 0, 0.5]], "relaxed_in": "r²SCAN", "starting_structure": "a calculated one from the Alexandria database"}, "values": {"unscreened_plasma_energy_of_free_electrons_eV": 3.83, "least_unscreened_plasma_energy_over_polarisations_eV": 3.06, "polarisation_of_plasmon_and_onset": "across c", "lowest_plasmon_eV": 18.32, "interband_onset_eV": null, "reflectance_percent": {"450 nm": 26, "550 nm": 22, "633 nm": 22, "650 nm": 22}, "permittivity_at_633_nm": {"ε1": 2.5, "ε2": 4.6}, "dip_in_reflectance": {"wavelength_nm": 570, "reflectance_percent": 22}, "interband_ε2": {"0.5 eV": 19, "0.75 eV": 4.7, "1 eV": 3.3, "1.25 eV": 12, "1.5 eV": 6.4, "2 eV": 4.5, "3 eV": 6.2, "5 eV": 9.4}, "colour_CIELAB": {"L*": 55, "a*": 1, "b*": -6, "C*": 6}, "sunlight_absorbed_by_an_opaque_piece_percent": 56, "daylight_through_a_10_nm_film_percent": 62, "width_of_hyperbolic_range_eV": 0.3, "absorption_of_a_small_sphere_in_water_um2_per_um3": {"400 to 700 nm": 15, "700 to 1350 nm": 18}, "mean_interband_ε2_from_800_to_2500_nm": 7.6}, "ground_state": {"method": "r²SCAN", "program": "dft", "energy_above_hull_meV_per_atom": 11, "magnetic_order": "none"}, "notes_on_the_results": {"notes": ["The free electrons' plasma energy is 3.83 eV (4.2 across c and 3.1 along c). The plasmon is given for light polarised across c, where the crystal conducts best. That polarisation's ε₁ first rises through zero at 1.74 eV, but with an ε₂ of 2.8 that is too damped to count as a plasmon. With such a loss a zero counts only if its width is under a fifth of its energy, and this one's width is 0.36 eV. The lowest zero that is sharp, or has little loss, is the plasmon at 18.32 eV. By axis, the lowest plasmons are: none under 8 eV (a zero at 1.74 eV is too damped) across c and 0.80 eV along c.", "Up to 8 eV, the mean ε₂ of the transitions between bands has local peaks of 12 at 1.3 eV and 9.4 at 5.0 eV. For light polarised across c, the ε₂ of the transitions between bands is already over 1 at 0.3 eV, the lowest energy that is looked at, so no onset is given. A clear window, in which it stays under 1 just above the plasmon, is looked for only where the plasmon lies under 5 eV.", "At 633 nm, by axis, ε is 2.5 + 3.6i across c and 2.6 + 6.6i along c. Depending on the polarisation, it reflects 19% across c and 29% along c, a contrast of 11 points by the unrounded values.", "Between 0.5 and 5 eV, a small sphere of it in water absorbs with its most prominent peak at 1.56 eV, where its cross-section for each volume is 37 μm² per μm³ and ε is −2.9 + 3.3i for the polarisation that absorbs most. The sphere's plasmon needs ε₁ near −3.5 and a small ε₂.", "From 0.84 eV to 1.14 eV the crystal is hyperbolic: ε₁ is negative for one polarisation and positive for another, and in both larger in size than ε₂. The loss matters least at 0.96 eV, where ε is −20 + 5.1i across c and 11 + 3.3i along c. Its lower end is set by the positive ε₁, and just beyond it ε is 2.2 + 2.7i along c. Its upper end is set by the positive ε₁, and just beyond it ε is 19 + 20i along c."]}, "run_times": {"this_property": ["r²SCAN single point with independent-particle optics (16 atoms, 6×6×6 k-mesh, 218 bands, k·p interpolation between the k-points): 3.0 min on 4 vCPUs (AMD EPYC)."]}}